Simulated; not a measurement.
{"formula": "AgZnPO4", "space_group": "P2_1/c", "property": "point defect", "of": {"defect": "Ag on Zn's site"}, "method": {"name": "DD-RSH-CAM supercell at one k-point, with the atoms held where r²SCAN left them after a search in PBEsol, and corrected for its size", "program": "VASP 6.6.1, with our DFT code for the band gap and the permittivities, and pydefect 0.10.1 for the correction"}, "notes": ["Charges from +1 to −3 were calculated, in a supercell of 112 atoms whose images lie 12.5 Å apart. There, at one mean-value k-point, away from Γ, VASP relaxed 18 defect structures with PBEsol, and then, with r²SCAN, the best at each charge that the defect held. A relaxation stops, often at its first step in the second functional, once it is predicted to gain under 4 meV more in the first or 8 meV in the second, and that gain is counted. One that runs out of steps may have up to 50 meV left. The size correction (after Kumagai and Oba) uses a static permittivity of 5.9 to 7.4 by axis.", "VASP then ran DD-RSH-CAM on three of the defect's structures and on the perfect cell, with the atoms held. Those are the states that were stable in r²SCAN or might become so, with any other spin that lay lowest in PBEsol but that neither of the two could hold, and the hybrid hasn't tested any other charge. The valence-band top is the perfect cell's highest level, moved by r²SCAN's step from its k-point to the true top, and the gap of 6.0 eV is DD-RSH-CAM's by our DFT code. DD-RSH-CAM's share of exact exchange falls from 100% at short range to 34% at long range, which is the inverse of the crystal's electronic permittivity, and is half way between at 0.3 Å.", "Only the nearest neighbours are listed, so longer bonds may be left out.", "In our tests on nine oxides of Zn, Cd or main-group metals, DD-RSH-CAM's gap was always wider than the measured one, by 0.7 eV on average. So this gap may be too wide, and levels may lie nearer one edge or both than is given.", "The remaining notes are on the crystal's structure and ground state.", "r²SCAN puts Cu's and Ag's filled d levels too high, so such a compound's gap is typically 0.8 to 1.5 eV too narrow, and can close."], "caution": "Some of these results are doubtful; see the notes after them.", "values": {"host_band_gap_eV": 6.01, "stable_charges": [0, -1], "further_charges_may_be_stable": true, "transition_levels": [{"charges": "0/-1", "above_valence_band_eV": 2.6, "below_conduction_band_eV": 3.41}]}, "structure": {"cell": {"a": 5.119, "b": 10.447, "c": 8.871, "beta": 124.08}, "sites": [["Ag", "4e", 0.1705, 0.1058, 0.4843], ["Zn", "4e", 0.3429, 0.6579, 0.5262], ["P", "4e", 0.3853, 0.1059, 0.2066], ["O", "4e", 0.0709, 0.1221, 0.1905], ["O", "4e", 0.3509, 0.671, 0.1155], ["O", "4e", 0.351, 0.1645, 0.0377], ["O", "4e", 0.4771, 0.5371, 0.7237]], "relaxed_in": "r²SCAN", "starting_structure": "a measured one from the Crystallography Open Database"}, "ground_state": {"method": "r²SCAN", "program": "our DFT code", "energy_above_hull_meV_per_atom": 0, "magnetic_order": "none"}, "notes_on_the_results": {"notes": ["As the Fermi level rises through the gap, the defect's charge goes from 0 to −1. (0/−1) lies 2.60 eV above the valence-band top and 3.41 eV below the conduction-band bottom. No positive state was found to be stable in the gap (but no starting structure put a second hole into the first one's distortion).", "Counting from the valence-band top, the study from r²SCAN's energies, in HSE06's gap of 3.6 eV, has (0/−1) at 1.96 eV. That puts (0/−1) 1.64 eV below HSE06's conduction-band bottom. That study's energy at a charge of 0 isn't plain r²SCAN's, whose self-interaction tends to spread a carrier. The trapped hole's energy is taken from its orbital, as calculated in the same structure without that carrier.", "At a charge of −1, it has 4 O at 2.23 to 2.36 Å, where Zn had 4 O at 1.94 Å, and lies 0.3 Å off the site. At a charge of 0, with one unpaired electron and 62% of the atoms' spin on one Ag, it has 4 O at 2.12 to 2.26 Å, where Zn had 4 O at 1.94 Å, and lies 0.3 Å off the site.", "At a charge of 0, DD-RSH-CAM leaves a force of 1.0 eV/Å, net of any in the perfect cell, on an atom, so that state might gain up to some tenths of an eV by relaxing. With self-interaction taken out, the study in r²SCAN traps a hole 1.96 eV from the valence-band top, at a charge of 0. Methods can differ by half an eV or more on such a carrier, even on one structure.", "Where Ag has a partly filled d or f shell, its levels are less sure, since its structures and spins come from semilocal functionals, and a hybrid too can misplace such a shell. At a charge of +1, r²SCAN's own state would be stable. It is left out, since this method can't put a further hole's energy on the same footing as the trapped first one's, so the defect may well turn positive.", "The remaining notes are on the crystal's structure and ground state.", "An estimate puts this formula's other structure higher. It rests on a stored DFT result in our DFT code's r²SCAN+rVV10, shifted by a fit to the scale of our DFT code's r²SCAN. Only the shift depends on a structure that a learned potential relaxed."], "on_the_method": {"known_error": "This sort of defect wasn't checked systematically, but donors' levels deeper than 0.1 eV were 0.4 eV from measured ones on average, and anion vacancies' 0.2 eV."}}, "run_times": {"this_property": ["Our DFT code, r²SCAN DFPT permittivity and Born charges with their ground state (28 atoms, 54 k-points, further k-points of its own for the field's response): 83 s on 16 vCPUs (AMD EPYC).", "Our DFT code, RPA@r²SCAN dielectric matrix at one q-point with its ground state (28 atoms, 2 k-points, 1,639 empty bands, 150 eV screening cutoff): 68 s on 16 vCPUs (Intel Xeon).", "Our DFT code, DD-RSH-CAM single point (28 atoms, 45 k-points): 5.5 min on 16 vCPUs (Intel Xeon).", "Our DFT code, DD-RSH-CAM's screened stand-in single point with band energies (28 atoms, 45 k-points, bands at 3 k-points): 6.3 min on 16 vCPUs (Intel Xeon).", "Our DFT code, r²SCAN single point (28 atoms, 36 k-points): 16 s on 4 vCPUs (Intel Xeon Platinum 8488C).", "Our DFT code, HSE06 single point with band energies (28 atoms, 45 k-points, bands at 3 k-points): 7.2 min on 16 vCPUs (Intel Xeon).", "Our DFT code, r²SCAN single point with band energies (28 atoms, 72 k-points, bands at 4 k-points): 6 s on 16 vCPUs (AMD EPYC).", "Our DFT code, r²SCAN DFPT Γ-point phonons, permittivity and Born charges with their ground state (28 atoms, 54 k-points, further k-points of its own for the field's response): 3.5 min on 16 vCPUs (AMD EPYC).", "pydefect, finite-size charge corrections, 27 runs: 2 to 4 s each on 4 vCPUs, summing to 69 s.", "Its runs, timed or not, include those on the perfect crystal, and the semilocal search for the defect's structures."]}}